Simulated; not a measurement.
{"formula": "AuSb3S", "space_group": "P2_1/m", "property": "Mössbauer parameters", "of": {"nucleus": "197Au"}, "method": {"name": "r²SCAN+rVV10", "program": "dft", "known_error": "Those of linear gold(I) were 11 to 38% too small, and those of square-planar gold(III) up to 1.9 mm/s off, most of all where the measured one is near zero."}, "notes": ["Spin–orbit coupling is left out, which can move the gradients at and beside Au and Sb. In our tests it moved some heavy elements' by next to nothing, and Bi's in Bi₂Se₃ by over half.", "Where the asymmetry is near 1, the signs and Vzz's axis say little.", "The line was fitted to shifts from −1.47 to +2.45 mm/s, so one outside that range may be further off."], "structure": {"cell": {"a": 6.833, "b": 4.227, "c": 8.842, "beta": 101.79}, "sites": [["Au", "2e", 0.1533, 0.25, 0.1961], ["Sb", "2e", 0.5295, 0.25, 0.3723], ["Sb", "2e", 0.7947, 0.25, 0.994], ["Sb", "2e", 0.9447, 0.25, 0.6249], ["S", "2e", 0.3213, 0.25, 0.7474]], "relaxed_in": "r²SCAN+rVV10", "starting_structure": "a calculated one from the Alexandria database"}, "values": {"sites": {"Au": {"isomer_shift_mm_per_s": null, "quadrupole_splitting_mm_per_s": 0.68, "Vzz_1e21_V_per_m2": 5.81, "asymmetry": 0.81, "Vzz_axis": "at 76° to its shortest bond (to Sb)"}}}, "ground_state": {"method": "r²SCAN+rVV10", "program": "dft", "energy_above_hull_meV_per_atom": 109, "magnetic_order": "none"}, "notes_on_the_results": {"notes": ["The parameters are for atoms at rest. Velocities are for the γ ray of 77.3 keV. The splitting has the sign of eQVzz, for the ground level's tabulated quadrupole moment Q of +547 mb (Stone, IAEA, INDC(NDS)-0833, 2021).", "At Au the isomer shift comes out as +3.13 mm/s.", "By Löwdin's projections in the DFT code, Au's d orbitals hold 9.53 electrons, and dxy + dx²−y² − (dxz + dyz)/2 − dz² is −0.05, with z along the axis of Vzz. These counts move charge from anions to cations, so they compare only between sites with like neighbours, and to about 0.03 electron. A positive imbalance makes Vzz more positive, but uneven p orbitals, which aren't counted, often outweigh it.", "The isomer shift is against a source in Pt, from the density at the nucleus by a straight line that is fitted to the measured shifts of 12 sites. It misses those by nearly a fifth of their range, so the shift isn't given as a value."]}, "run_times": {"this_property": ["r²SCAN+rVV10 single point with electric field gradients (10 atoms, 1,560 k-points): 61 s on 16 vCPUs (Intel Xeon).", "r²SCAN+rVV10 single point with electric field gradients on a coarser k-mesh as a check (10 atoms, 768 k-points): 3.2 min on 4 vCPUs (Intel Xeon).", "r²SCAN+rVV10 single point (10 atoms, 320 k-points): 10 s on 16 vCPUs (AMD EPYC).", "Together these used 32 vCPU-minutes."]}}